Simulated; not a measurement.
{"formula": "SrLaMgTaO6", "space_group": "Pc", "property": "point defect", "of": {"defect": "Sr vacancy"}, "method": {"name": "DD-RSH-CAM supercell at one k-point, with the atoms held where r²SCAN left them after a search in PBEsol, and corrected for its size", "program": "VASP 6.6.1, with our DFT code for the band gap and the permittivities, and pydefect 0.10.1 for the correction"}, "notes": ["Charges from +2 to −2 were calculated, in a supercell of 80 atoms whose images lie 11.3 Å apart. There, at one mean-value k-point, away from Γ, VASP relaxed 59 defect structures with PBEsol, and then, with r²SCAN, the best at each charge that the defect held. A relaxation stops, often at its first step in the second functional, once it is predicted to gain under 4 meV more in the first or 8 meV in the second, and that gain is counted. One that runs out of steps may have up to 50 meV left. The size correction (after Kumagai and Oba) uses a static permittivity of 23 to 25 by axis.", "At a charge of 0 or above, the vacancy's holes can bond the anions around it in many ways. So further starting structures brought those anions together, or moved one towards the empty site. The most promising new structures, if any, were also relaxed in r²SCAN, and count where it finds them clearly lower. A still lower one isn't ruled out. Much of the conduction-band bottom lies on La, whose 4f levels r²SCAN misplaces, so the defect's levels are less sure than usual.", "Each charge's spin was chosen at a k-point that splits degenerate levels, and in PBEsol unless another came close there, so a higher one may be the true one. Only the nearest neighbours are listed, so longer bonds may be left out.", "The remaining notes are on the crystal's structure and ground state.", "In a wide-gap oxide of Ti, V, Nb, Ta, Mo or W, the gap in r²SCAN is typically 0 to 15% below the measured edge of absorption, by our tests."], "caution": "Some of these results are doubtful; see the notes after them.", "structure": {"cell": {"a": 5.629, "b": 5.666, "c": 9.751, "beta": 125.24}, "sites": [["Sr", "2a", 0, 0.2248, 0], ["La", "2a", 0.4856, 0.2854, 0.4982], ["Mg", "2a", 0.2448, 0.248, 0.7501], ["Ta", "2a", 0.7448, 0.247, 0.2497], ["O", "2a", 0.0004, 0.4804, 0.7882], ["O", "2a", 0.068, 0.0427, 0.2914], ["O", "2a", 0.4407, 0.4652, 0.2169], ["O", "2a", 0.5013, 0.0345, 0.7092], ["O", "2a", 0.5651, 0.2691, 0.0067], ["O", "2a", 0.9074, 0.2355, 0.4943]], "relaxed_in": "r²SCAN", "starting_structure": "a calculated one from the Materials Project"}, "values": {"host_band_gap_eV": 7.18, "stable_charges": null, "transition_levels": [{"charges": "+2/+1", "above_valence_band_eV": 1.9, "below_conduction_band_eV": 5.28}, {"charges": "+1/-1", "above_valence_band_eV": null, "below_conduction_band_eV": null}, {"charges": "-1/-2", "above_valence_band_eV": 2.29, "below_conduction_band_eV": 4.89}]}, "ground_state": {"method": "r²SCAN", "program": "our DFT code", "energy_above_hull_meV_per_atom": 0, "magnetic_order": "none"}, "notes_on_the_results": {"notes": ["VASP then ran DD-RSH-CAM on five of the defect's structures and on the perfect cell, with the atoms held. Those are the states that were stable in r²SCAN or might become so, and the hybrid hasn't tested any other charge. The valence-band top is the perfect cell's highest level, moved by r²SCAN's step from its k-point to the true top, and the gap of 7.2 eV is DD-RSH-CAM's by our DFT code. These values leave out spin–orbit coupling, which narrows the ground state's gap by 0.04 eV. DD-RSH-CAM's share of exact exchange falls from 100% at short range to 24% at long range, which is the inverse of the crystal's electronic permittivity, and is half way between at 0.3 Å. Where a band edge is made of d levels whose shell isn't full, DD-RSH-CAM's gap can be far too wide: by 1 to 3 eV in the monoxides from MnO to NiO (Liu et al., 2020, J. Phys.: Condens. Matter 32, 015502). In our tests it is 0.7 eV too wide in TiO₂, whose shell is empty, and in LiCoO₂, whose cobalt has no moment, it is 6.5 eV where HSE06 gives 4.2.", "At a charge of 0 it was run only without spin, between two states that have spin. So a lower state there may have been missed, and the level that skips it isn't settled.", "As the Fermi level rises through the gap, the defect's charge seems to go from +2 to +1, then −1, then −2. (+2/+1) lies 1.90 eV above the valence-band top and 5.28 eV below the conduction-band bottom. (+1/−1) isn't settled, and came out 1.90 eV above the valence-band top and 5.28 eV below the conduction-band bottom. It takes more than one electron at once (negative U), and there the charge 0 lies 0.26 eV higher. (−1/−2) lies 2.29 eV above the valence-band top and 4.89 eV below the conduction-band bottom.", "Counting from the valence-band top, the study from r²SCAN's energies, in HSE06's gap of 5.8 eV, has (+2/−1) unsettled at 0.90 eV; (−1/−2) at 1.46 eV. That puts (−1/−2) 4.34 eV below HSE06's conduction-band bottom. That study's energy at a charge of −1 isn't plain r²SCAN's, whose self-interaction tends to spread a carrier. The trapped hole's energy is taken from its orbital, as calculated in the same structure without that carrier.", "At a charge of −2, its 8 nearest O (at first 2.50 to 2.83 Å away) move about 0.1 Å outwards. At a charge of −1, with one unpaired electron and 80% of the atoms' spin on one O, its 8 nearest O (at first 2.50 to 2.83 Å away) move about 0.1 Å outwards. At a charge of +1, with one unpaired electron and 78% of the atoms' spin on one O, one O atom nearby moves 1.9 Å towards the site, and then has 1 O at 1.37 Å. At a charge of +2, with two unpaired electrons and 95% of the atoms' spin on two O, one O atom nearby moves 2.2 Å, into the empty site, and then has 1 O at 1.24 Å.", "At a charge of +2, DD-RSH-CAM leaves a force of 3.5 eV/Å, net of any in the perfect cell, on an atom, so that state might gain up to some tenths of an eV by relaxing. With self-interaction taken out, the study in r²SCAN traps a hole 1.46 eV from the valence-band top, at a charge of −1. Methods can differ by half an eV or more on such a carrier, even on one structure."], "on_the_method": {"known_error": "This sort of defect wasn't checked systematically, but donors' levels deeper than 0.1 eV were 0.4 eV from measured ones on average, and anion vacancies' 0.2 eV."}}, "run_times": {"this_property": ["Our DFT code, r²SCAN DFPT permittivity and Born charges with their ground state (20 atoms, 36 k-points, further k-points of its own for the field's response): 15 s on 16 vCPUs (AMD EPYC).", "Our DFT code, RPA@r²SCAN dielectric matrix at one q-point with its ground state (20 atoms, 2 k-points, 1,059 empty bands, 150 eV screening cutoff): 20 s on 16 vCPUs (AMD EPYC).", "Our DFT code, DD-RSH-CAM single point (20 atoms, 24 k-points): 66 s on 16 vCPUs (AMD EPYC).", "Our DFT code, DD-RSH-CAM's screened stand-in single point with band energies (20 atoms, 24 k-points, bands at 2 k-points): 1.8 min on 16 vCPUs (AMD EPYC).", "Our DFT code, r²SCAN single point (20 atoms, 36 k-points): 13 s on 4 vCPUs (Intel Xeon).", "Our DFT code, HSE06 single point with band energies (20 atoms, 24 k-points, bands at 2 k-points): 91 s on 16 vCPUs (AMD EPYC).", "Our DFT code, r²SCAN single point with band energies (20 atoms, 80 k-points, bands at 4 k-points): 25 s on 4 vCPUs (Intel Xeon).", "Our DFT code, r²SCAN DFPT Γ-point phonons, permittivity and Born charges with their ground state (20 atoms, 36 k-points, further k-points of its own for the field's response): 65 s on 16 vCPUs (AMD EPYC).", "pydefect, finite-size charge corrections, 53 runs: 2 to 4 s each on 4 vCPUs, summing to 2.0 min.", "Its runs, timed or not, include those on the perfect crystal, and the semilocal search for the defect's structures."]}}